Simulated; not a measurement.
{"material": "amorphous Nb₀.₉B₀.₁O₂.₄ on 4H-SiC", "family": "amorphous insulators on GaN and silicon carbide", "design": {"channel": "4H-SiC", "host": "Nb", "guest": "B", "share": 0.1, "nitrogen": 0}, "what": "one cell of amorphous Nb₀.₉B₀.₁O₂.₄", "formula": "Nb27B3O72", "method": "Quenched from the melt with the learned potential PET-MAD, which also gave the vibrations, and relaxed with its cell in r²SCAN (our DFT code). The gap with vibrations is from one snapshot, so its difference from the gap at rest is noisy. A gap is at Γ. It passes over one filled level for every 20 anions, and up to as many empty ones that are spread over fewer than ten atoms. Our DFT code is version 0.2.0, and VASP is version 6.6.1, in our patched build r10. PET-MAD gives forces in two ways, as the gradient of its energy and by a quicker direct prediction, which needn't agree with it. This cell was quenched with the gradient, and the glasses in the method's own check against measurements with the direct forces. The optical permittivity is from r²SCAN in VASP.", "check_against_measurements": {"summary": "Barriers for holes were compared with 18 photoemission values from three groups, mostly of simple oxides on GaN. A change of insulator within one group's values was 0.63 eV off, against 1.03 eV for predicting no change, but among the metal oxides alone it was hardly better than predicting no change. Barriers for electrons failed the same check (1.6 eV off, no better than no change), and oxynitrides, the interface's own dipole and the other properties are unchecked.", "properties": {"barrier for holes": {"bar": "missed, with an error in a change of 0.63 eV, where 0.5 was allowed and predicting no change gives 1.03", "least_change_taken_as_resolved": "0.65 eV"}}, "failed": {"barrier for electrons": "an error in a change of 1.63 eV, against a bar of 0.50 and 1.60 for predicting no change"}}, "known_limit": "Against 12 measured cases on GaN and SiC, ten of this method's conduction edges were within about 0.8 eV, as often high as low. MgO's was about 3 eV too low, and that of an oxide of Al and Ti 1.5 eV too high. So a change in the barrier for electrons between insulators was no better than predicting none.", "caveats": ["By our own rule, a cell is partly crystallised if its cations' strongest Bragg peak is over half a perfect crystal's. Glassy ones have 0.15 to 0.4 of it, and some lie between.", "The hybrid's gaps of these glasses can miss those of real films by about 2 eV either way. Silica's is 9.9 eV against a measured 8.9 (Afanas'ev and Stesmans, 2000), and MgO's barriers on GaN are 2.3 eV for holes and 0.1 for electrons, against a measured 1.2 and 2.8 (Supardan and colleagues, 2019)."], "quench_ps": 14.1, "partly_crystallised": false, "density_g_cm3": 3.908, "optical_permittivity_zz": 4.372, "gap_ev": {"r2scan": 3.448, "hse06": 4.463, "dielectric_dependent_pbe0": 5.031, "dielectric_dependent_pbe0_with_vibrations": 4.654}, "cations": {"B": {"anions_around": 3.333, "median_bond_angstrom": 1.385}, "Nb": {"anions_around": 5.296, "median_bond_angstrom": 1.94}}, "largest_force_left_ev_angstrom": 0.045, "structure_from_learned_potential": {"lattice_angstrom": [[11.626, 0.0, 0.0], [0.0, 11.626, 0.0], [0.0, 0.0, 11.626]], "sites_fractional": [["O", 0.5325, 0.8275, 0.0436], ["Nb", 0.3275, 0.4486, 0.5643], ["Nb", 0.9325, 0.1372, 0.537], ["O", 0.2712, 0.594, 0.5213], ["Nb", 0.8725, 0.5333, 0.4818], ["O", 0.5315, 0.4125, 0.0582], ["O", 0.6303, 0.5916, 0.7415], ["Nb", 0.903, 0.9115, 0.0726], ["O", 0.2086, 0.4725, 0.702], ["O", 0.9102, 0.4227, 0.3629], ["Nb", 0.3844, 0.8625, 0.9857], ["O", 0.5018, 0.3975, 0.2956], ["O", 0.1563, 0.392, 0.2564], ["O", 0.7539, 0.8345, 0.3977], ["O", 0.0817, 0.9374, 0.7923], ["Nb", 0.5798, 0.9043, 0.7387], ["O", 0.7941, 0.6158, 0.6171], ["O", 0.3563, 0.0054, 0.0437], ["Nb", 0.1913, 0.2808, 0.3674], ["O", 0.1073, 0.6113, 0.8818], ["O", 0.3638, 0.3072, 0.6624], ["Nb", 0.3824, 0.7648, 0.2557], ["O", 0.2803, 0.0705, 0.7323], ["O", 0.6423, 0.0497, 0.7589], ["O", 0.7048, 0.8262, 0.6419], ["O", 0.8444, 0.9915, 0.9171], ["O", 0.5271, 0.0832, 0.2819], ["O", 0.671, 0.1865, 0.9365], ["O", 0.9501, 0.4477, 0.7675], ["O", 0.9487, 0.8549, 0.2254], ["Nb", 0.9143, 0.8368, 0.3809], ["O", 0.0522, 0.7725, 0.458], ["Nb", 0.9295, 0.3783, 0.9117], ["O", 0.0094, 0.8288, 0.9855], ["O", 0.5465, 0.6286, 0.9428], ["O", 0.2821, 0.1723, 0.2772], ["O", 0.9687, 0.2849, 0.5843], ["Nb", 0.6668, 0.7189, 0.0091], ["O", 0.4425, 0.537, 0.6692], ["Nb", 0.1772, 0.9667, 0.6674], ["O", 0.8848, 0.2292, 0.8754], ["O", 0.134, 0.2632, 0.7459], ["O", 0.0812, 0.0579, 0.5876], ["O", 0.9284, 0.9811, 0.4418], ["O", 0.3554, 0.3367, 0.4278], ["Nb", 0.5301, 0.256, 0.9638], ["Nb", 0.0713, 0.3986, 0.6593], ["O", 0.3429, 0.5695, 0.8896], ["O", 0.4609, 0.6198, 0.2277], ["Nb", 0.6124, 0.546, 0.5797], ["Nb", 0.5637, 0.4961, 0.1868], ["O", 0.5149, 0.8233, 0.3491], ["Nb", 0.7826, 0.7134, 0.7521], ["O", 0.5008, 0.8826, 0.5974], ["O", 0.4935, 0.4466, 0.4976], ["Nb", 0.0948, 0.7768, 0.8486], ["O", 0.5418, 0.3829, 0.8425], ["O", 0.3207, 0.7651, 0.1061], ["Nb", 0.6076, 0.8468, 0.4737], ["O", 0.9313, 0.7561, 0.7654], ["O", 0.0751, 0.3793, 0.9637], ["O", 0.0115, 0.5066, 0.169], ["O", 0.4313, 0.1797, 0.8659], ["O", 0.6701, 0.8156, 0.8468], ["Nb", 0.7864, 0.1036, 0.8303], ["Nb", 0.2926, 0.2345, 0.7793], ["O", 0.0682, 0.1954, 0.3999], ["O", 0.8404, 0.4335, 0.0301], ["B", 0.481, 0.3561, 0.4085], ["O", 0.8, 0.1801, 0.4557], ["Nb", 0.3919, 0.08, 0.201], ["Nb", 0.6522, 0.143, 0.381], ["O", 0.7209, 0.4544, 0.5025], ["B", 0.8475, 0.1508, 0.1863], ["Nb", 0.873, 0.4142, 0.2048], ["Nb", 0.4934, 0.5308, 0.8282], ["O", 0.2856, 0.3488, 0.9015], ["O", 0.7654, 0.8428, 0.0773], ["O", 0.9052, 0.0657, 0.13], ["O", 0.4488, 0.8809, 0.8309], ["Nb", 0.2097, 0.4942, 0.9366], ["O", 0.1762, 0.3667, 0.516], ["O", 0.6351, 0.0151, 0.4718], ["Nb", 0.1969, 0.7459, 0.516], ["O", 0.7802, 0.6504, 0.9092], ["O", 0.1597, 0.7701, 0.6786], ["O", 0.4668, 0.194, 0.0958], ["O", 0.2666, 0.7342, 0.3551], ["B", 0.122, 0.4721, 0.1749], ["O", 0.7456, 0.1361, 0.2398], ["O", 0.5924, 0.6737, 0.4975], ["O", 0.719, 0.4378, 0.2321], ["O", 0.8588, 0.0963, 0.6799], ["O", 0.2397, 0.8103, 0.9038], ["O", 0.2584, 0.8926, 0.5331], ["O", 0.3527, 0.9344, 0.2533], ["O", 0.5562, 0.2588, 0.4337], ["O", 0.6699, 0.6266, 0.1365], ["O", 0.2049, 0.5108, 0.0984], ["O", 0.0112, 0.5248, 0.5613], ["O", 0.9002, 0.258, 0.1827], ["O", 0.8784, 0.6572, 0.3895]]}, "structure_after_r2scan": {"lattice_angstrom": [[11.418, 0.283, 0.168], [0.283, 11.775, -0.236], [0.168, -0.236, 11.686]], "sites_fractional": [["O", 0.5263, 0.8371, 0.0523], ["Nb", 0.3265, 0.4399, 0.5653], ["Nb", 0.9327, 0.1392, 0.536], ["O", 0.2639, 0.574, 0.502], ["Nb", 0.8767, 0.5375, 0.4737], ["O", 0.5236, 0.421, 0.0588], ["O", 0.632, 0.5873, 0.7323], ["Nb", 0.9065, 0.9078, 0.0715], ["O", 0.2061, 0.471, 0.6982], ["O", 0.9104, 0.4128, 0.3597], ["Nb", 0.379, 0.8598, 0.9893], ["O", 0.4986, 0.409, 0.2941], ["O", 0.1499, 0.3948, 0.2692], ["O", 0.7572, 0.8272, 0.4073], ["O", 0.0915, 0.9182, 0.7721], ["Nb", 0.578, 0.9146, 0.7446], ["O", 0.7985, 0.6261, 0.6045], ["O", 0.3432, 0.0062, 0.0432], ["Nb", 0.1867, 0.279, 0.3694], ["O", 0.1022, 0.6053, 0.8998], ["O", 0.3704, 0.3045, 0.6616], ["Nb", 0.3758, 0.7791, 0.2609], ["O", 0.2849, 0.0796, 0.7429], ["O", 0.6462, 0.0524, 0.7693], ["O", 0.6959, 0.8254, 0.6422], ["O", 0.8454, 0.9955, 0.9201], ["O", 0.5406, 0.0794, 0.2596], ["O", 0.6754, 0.2014, 0.9386], ["O", 0.9435, 0.451, 0.7748], ["O", 0.9458, 0.8516, 0.2231], ["Nb", 0.9179, 0.8339, 0.3803], ["O", 0.0466, 0.7708, 0.4751], ["Nb", 0.931, 0.375, 0.9131], ["O", 0.0163, 0.8301, 0.9799], ["O", 0.5311, 0.6549, 0.9274], ["O", 0.2853, 0.1745, 0.2747], ["O", 0.9648, 0.2838, 0.5923], ["Nb", 0.6641, 0.7233, 0.0037], ["O", 0.434, 0.5411, 0.6697], ["Nb", 0.1845, 0.9828, 0.6685], ["O", 0.8942, 0.2266, 0.8752], ["O", 0.1347, 0.2727, 0.7542], ["O", 0.0908, 0.0671, 0.5792], ["O", 0.9308, 0.9771, 0.441], ["O", 0.3574, 0.3362, 0.4231], ["Nb", 0.5262, 0.267, 0.9617], ["Nb", 0.067, 0.3976, 0.6624], ["O", 0.3368, 0.56, 0.8987], ["O", 0.4559, 0.6314, 0.2311], ["Nb", 0.605, 0.5507, 0.5726], ["Nb", 0.5586, 0.5042, 0.1872], ["O", 0.5122, 0.8287, 0.3549], ["Nb", 0.7809, 0.7118, 0.7493], ["O", 0.4984, 0.9091, 0.6028], ["O", 0.4947, 0.4416, 0.4989], ["Nb", 0.103, 0.7564, 0.8395], ["O", 0.5411, 0.3927, 0.8427], ["O", 0.3099, 0.7753, 0.1128], ["Nb", 0.6031, 0.852, 0.4784], ["O", 0.928, 0.7539, 0.7701], ["O", 0.0766, 0.3821, 0.9712], ["O", 0.0053, 0.5044, 0.1734], ["O", 0.4445, 0.1845, 0.8559], ["O", 0.6717, 0.8212, 0.8471], ["Nb", 0.7921, 0.1059, 0.8331], ["Nb", 0.2989, 0.2407, 0.7818], ["O", 0.0627, 0.1961, 0.3961], ["O", 0.8359, 0.4314, 0.0311], ["B", 0.4824, 0.3581, 0.4006], ["O", 0.799, 0.1761, 0.4546], ["Nb", 0.3977, 0.0823, 0.191], ["Nb", 0.6582, 0.1356, 0.3689], ["O", 0.722, 0.4642, 0.4913], ["B", 0.8657, 0.1453, 0.1789], ["Nb", 0.8714, 0.4112, 0.2055], ["Nb", 0.4904, 0.5389, 0.8246], ["O", 0.2927, 0.3467, 0.9129], ["O", 0.7662, 0.8399, 0.0698], ["O", 0.9336, 0.0614, 0.1221], ["O", 0.4462, 0.8875, 0.8366], ["Nb", 0.207, 0.4906, 0.9568], ["O", 0.1781, 0.3489, 0.5239], ["O", 0.6319, 0.0157, 0.4604], ["Nb", 0.1902, 0.725, 0.5274], ["O", 0.7739, 0.6431, 0.8998], ["O", 0.152, 0.7044, 0.6838], ["O", 0.4594, 0.1992, 0.0874], ["O", 0.2653, 0.7499, 0.3685], ["B", 0.1187, 0.471, 0.188], ["O", 0.7649, 0.1227, 0.2353], ["O", 0.5767, 0.681, 0.5025], ["O", 0.7165, 0.4532, 0.2365], ["O", 0.8622, 0.0954, 0.6781], ["O", 0.2455, 0.7938, 0.8944], ["O", 0.2593, 0.8635, 0.5753], ["O", 0.3552, 0.9451, 0.2542], ["O", 0.5616, 0.2598, 0.4129], ["O", 0.66, 0.6269, 0.1209], ["O", 0.2072, 0.5092, 0.1176], ["O", 0.0121, 0.5154, 0.5572], ["O", 0.9016, 0.2553, 0.1727], ["O", 0.8942, 0.6508, 0.3765]]}, "run_times": ["r²SCAN and HSE06 on the channel's crystal in our DFT code (8 atoms): 8 s on 16 vCPUs (Intel Xeon).", "melt and quench of the insulator on the channel with PET-MAD, 10 runs (275 atoms): 744 to 1,250 s each on 16 vCPUs (AMD EPYC, Intel Xeon).", "r²SCAN relaxation of the stack in our DFT code, 10 runs (371 atoms): 296 to 880 s each on 16 vCPUs (Intel Xeon).", "melt, quench and vibrations of the glass with PET-MAD, on its energy's gradient, 6 runs (102 atoms): 3,008 to 3,719 s each on 4 vCPUs (AMD EPYC).", "r²SCAN relaxation of the glass in our DFT code, 6 runs (102 atoms): 247 to 1,362 s each on 16 vCPUs (AMD EPYC, Intel Xeon).", "levels of the glass in our DFT code, once with HSE06 and twice with dielectric-dependent PBE0, 6 runs (102 atoms): 253 to 508 s each on 16 vCPUs (AMD EPYC)."]}